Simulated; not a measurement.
{"formula": "SnS", "space_group": "Cmcm", "property": "spin–orbit splittings at the band edges", "method": {"name": "r²SCAN with spin–orbit coupling", "program": "dft", "known_error": "In our tests on 11 semiconductors with no atom heavier than tellurium, r²SCAN's split-off energies were typically 5% under the measured ones (in Carrier and Wei, arXiv:cond-mat/0403409), while its gaps are usually too narrow, and its spin splittings have had only one test against measurement (Sakano et al., arXiv:1205.3005)."}, "notes": ["The bands, and so the gap, were made self-consistent with spin–orbit coupling, with no atom moved.", "The crystal has an inversion, which with time reversal keeps every level twofold, so no band's spins are split.", "Coordinates of k are in the reciprocal axes of the conventional cell.", "The remaining notes are on the crystal's structure and ground state.", "A real form can lie above another if it is made at high pressure or temperature. DFT can also misrank two forms, as r²SCAN puts rutile above anatase, and hcp Co above bcc."], "caution": "The crystal's structure or ground state is in some doubt; see the notes after the results.", "structure": {"cell": {"a": 4.062, "b": 11.566, "c": 4.063}, "sites": [["Sn", "4c", 0, 0.1251, 0.25], ["S", "4c", 0, 0.3476, 0.25]], "relaxed_in": "r²SCAN+rVV10", "starting_structure": "a measured one from the Crystallography Open Database"}, "values": {"r²SCAN_gap_without_the_coupling_eV": 0.33, "r²SCAN_gap_with_the_coupling_eV": 0.31, "valence_top_at": "near k = (0.42, 1, 0)", "conduction_bottom_at": "zone-boundary point k = (0, 1, 0)", "valence_spin_splitting_meV": 0, "valence_spin_splitting_coefficient_α_eV_Å": 0, "conduction_spin_splitting_meV": 0, "conduction_spin_splitting_coefficient_α_eV_Å": 0}, "measured": ["Measured on SnS (orthorhombic, Pnma): band gap 1.1 eV (approximate).", "Measured on SnS (orthorhombic, distorted NaCl): band gap 1.09 eV (300 K, direct).", "Measured on SnS (orthorhombic distorted rocksalt): band gap 1.1 eV."], "ground_state": {"method": "r²SCAN+rVV10", "program": "dft", "energy_above_hull_meV_per_atom": 23, "magnetic_order": "none"}, "notes_on_the_results": {"notes": ["Without the coupling, neither edge is a threefold level that lies clear of the other bands, so no split-off energy is given.", "The remaining notes are on the crystal's structure and ground state.", "The crystal lies 23 meV per atom above another structure of this formula, a measured one (COD 8104281) in space group Pnma.", "In r²SCAN+rVV10, a gap as narrow as this crystal's is often half the real one, or less."]}, "run_times": {"this_property": ["r²SCAN single point, 2 runs (4 atoms): 2 s (120 k-points) and 6 s (400 k-points) on 4 vCPUs (AMD EPYC).", "r²SCAN single point with band energies, 4 runs (4 atoms, 240 k-points): from 3 s (bands at 35 k-points) to 7 s (bands at 239 k-points) on 4 vCPUs, summing to 19 s.", "r²SCAN+SOC single point with band energies (4 atoms, 160 k-points, with a search for the band edges): 36 s on 16 vCPUs (AMD EPYC).", "Together these used 11 vCPU-minutes."]}}